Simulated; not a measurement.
{"material": "amorphous SiO₂/largely crystalline HfO₂ with an oxide layer of 75% Ca and 25% Li", "family": "dipole layers between amorphous silica and largely crystalline hafnia", "design": {"dopant": "Ca", "codopant": "Li", "share": 25}, "added_cations_1e14_per_cm2": {"Ca": 5.44, "Li": 1.81}, "method": "Learned potentials made this structure. NEP89 quenched the two films, and PET-MAD relaxed them, and then, with every mass set to 25 u, melted the middle of the stack at 5000 K, held it at 3200 K for 4.5 ps, cooled it to 1400 K in 9 ps and then to 100 K, and relaxed it. r²SCAN at 500 eV (PAW, Γ point, dipole correction) then relaxed it for up to 12 steps, towards 0.12 eV/Å. Atoms tagged 0 stayed where the potentials put them, and those tagged 2 moved as one body. The undoped stacks' and crystalline oxides' values were calculated beforehand in the DFT code, with the same PAW files. A threshold shift is the vacuum step of a blank, which is the same stack with a layer of HfO₂, less this stack's.", "check_against_measurements": "This method missed its check: for six elements, differences between mean shifts were 0.32 V off, where 0.25 was allowed and predicting no change gives 0.44. That supports a large change's direction, and not its size. The other quantities are unchecked. No measured shift was compared for Ca. No measured shift was compared for Li.", "limits": "There is no silicon channel, gate metal or fixed charge, and the layer was put at the interface by hand. The potentials have no explicit long-range electrostatics. PET-MAD's energies favour large dipoles more than r²SCAN's do, so it probably exaggerates differences between layers. The slab's free faces can set its gap. The melt's height is fixed by an assumed volume for each oxide, which the added thickness mostly repeats.", "note": "This is one small glass. Its step scatters from glass to glass by 0.6 to 1.2 V, depending on the layer, so only the mean of many is a prediction. A state's shares are as the DFT code divides it among the atoms, and another division would give other shares.", "zero_of_the_shifts": "The blank only adds HfO₂ to HfO₂, which should shift nothing, yet its vacuum step lies 0.26 ± 0.05 V from that of the stack with no layer, for an unknown cause. So the zero of these shifts is unsure by about that much, and those from the blank were mostly more negative than the measured ones.", "threshold_shift_of_all_cells_V": {"mean": -0.834, "standard_error": 0.082, "cells": 124, "mean_from_the_stack_with_no_layer": -0.563}, "r2SCAN": {"vacuum_step_hafnia_less_silica_eV": 0.173, "slab_gap_eV": 3.825, "highest_filled_state_shares": {"Si": 0.01, "O": 0.92, "Hf": 0.04, "Ca": 0.01, "Li": 0.02}, "lowest_empty_state_shares": {"Si": 0.26, "O": 0.7, "Hf": 0.01, "Ca": 0.03, "Li": 0.01}, "threshold_shift_V": -1.578, "largest_force_left_eV_per_angstrom": 0.417, "dopants": {"Ca": {"effective_coordination_number": 5.05, "oxygen_bond_angstrom": 2.335, "share_of_its_oxygens_on_Si": 0.54, "share_of_its_oxygens_on_Hf": 0.54}, "Li": {"effective_coordination_number": 2.67, "oxygen_bond_angstrom": 1.923, "share_of_its_oxygens_on_Si": 0.17, "share_of_its_oxygens_on_Hf": 0.83}}, "Si_O_Si_bridges": 42, "oxygens_on_one_Si": 12, "O_O_bonds": 0}, "structure_from_the_learned_potentials": {"cell_angstrom": [10.5, 10.5, 28.0], "elements": "Si O Si O O Si Si O Si O O O O Si O Si O O O O Si O Si O O Si Si Si O O O O Si O O Si O O O Si O O O Si O Si O O O O O O O Si Si O O O O O O O Si Si Si O Si O O Si O O O Hf O O O Hf Hf O Hf O O O O O O O O O O Hf O O O Hf O O O Hf O O O O O Hf O O O Hf O Hf O Hf Hf O Hf O O O O O Hf Hf O Hf Hf O O O Hf O Hf Hf O O Hf O O O Hf O Hf Hf Ca Ca O Ca Ca O O O Li Ca Li O Ca O O", "tags": "000011000110111111111010000111101010110101001101010011001110000000001100122111212212122122211111112122112221221221221211122211112212211221222111111111111111111", "positions_angstrom": [[4.75, 7.036, 8.703], [2.42, 5.132, 5.957], [0.911, 1.338, 6.222], [9.968, 1.146, 5.453], [9.839, 1.586, 14.333], [7.424, 5.76, 9.378], [4.015, 5.354, 6.335], [6.361, 6.863, 8.913], [9.177, 10.267, 5.886], [10.325, 8.523, 9.801], [4.971, 1.174, 12.439], [8.077, 5.046, 8.055], [0.458, 2.319, 11.941], [4.169, 0.704, 11.198], [6.878, 4.872, 10.608], [10.112, 1.194, 12.822], [2.308, 3.95, 10.558], [8.575, 1.087, 12.156], [4.634, 0.808, 9.622], [2.212, 8.566, 9.678], [1.332, 4.688, 9.513], [4.184, 5.686, 7.943], [3.2, 8.13, 10.98], [8.884, 2.545, 8.168], [4.571, 6.675, 5.546], [6.017, 2.934, 6.31], [1.333, 4.062, 6.55], [8.246, 0.36, 10.751], [2.582, 7.385, 12.229], [6.582, 6.44, 12.866], [3.602, 9.645, 11.445], [9.097, 10.41, 7.526], [10.048, 5.459, 11.998], [2.568, 8.235, 5.566], [2.683, 1.456, 11.074], [8.727, 3.839, 7.194], [0.442, 10.299, 12.757], [7.134, 0.992, 9.784], [7.56, 3.459, 6.105], [9.121, 7.926, 10.744], [10.188, 4.301, 6.557], [6.321, 3.792, 13.14], [1.618, 2.688, 5.716], [0.97, 7.788, 8.918], [1.395, 6.247, 9.036], [8.513, 0.935, 18.028], [4.386, 8.223, 7.642], [8.496, 8.024, 15.265], [6.209, 0.022, 7.561], [9.688, 0.694, 9.94], [0.701, 8.116, 7.384], [10.209, 9.089, 5.365], [10.481, 4.819, 10.489], [2.033, 2.834, 11.718], [6.171, 10.5, 5.931], [0.667, 1.459, 7.821], [8.592, 6.767, 9.818], [2.621, 3.244, 13.093], [4.274, 7.233, 10.216], [5.818, 1.536, 5.47], [7.659, 10.104, 5.356], [1.819, 3.884, 8.072], [4.148, 8.184, 6.02], [5.887, 1.155, 8.671], [1.2, 8.951, 6.08], [4.926, 4.071, 5.917], [9.696, 1.158, 8.412], [5.078, 9.391, 5.43], [8.67, 4.74, 12.45], [6.992, 5.005, 12.312], [1.77, 10.483, 6.091], [5.759, 2.565, 7.88], [3.784, 9.667, 16.907], [4.505, 2.658, 22.22], [0.504, 9.662, 20.632], [4.404, 4.58, 18.322], [9.12, 4.316, 15.381], [5.306, 9.489, 18.284], [7.17, 7.908, 21.117], [2.778, 1.035, 15.017], [4.507, 6.157, 22.219], [3.361, 0.909, 22.642], [9.664, 0.893, 19.189], [5.804, 7.907, 22.589], [4.292, 7.593, 18.154], [0.506, 6.16, 20.631], [5.755, 9.661, 20.633], [8.974, 10.086, 17.204], [0.552, 4.408, 22.586], [8.28, 2.658, 20.828], [8.283, 6.158, 20.826], [2.728, 4.323, 17.186], [6.824, 7.907, 19.01], [6.669, 3.112, 16.565], [3.749, 7.322, 15.19], [5.658, 6.167, 18.541], [9.01, 2.322, 17.33], [1.374, 2.76, 16.9], [8.611, 4.408, 22.639], [0.24, 6.257, 18.546], [5.752, 2.659, 20.633], [3.363, 7.909, 22.641], [1.679, 0.93, 18.87], [9.612, 8.045, 18.71], [0.501, 2.657, 20.629], [9.756, 2.657, 22.216], [3.36, 4.409, 22.644], [4.555, 0.949, 18.398], [5.802, 4.407, 22.589], [9.759, 9.657, 22.22], [6.907, 4.38, 18.951], [9.756, 6.157, 22.217], [0.554, 0.909, 22.588], [8.244, 4.459, 17.148], [1.92, 4.408, 21.116], [3.033, 9.659, 20.829], [2.858, 0.971, 16.978], [5.755, 6.158, 20.632], [8.199, 9.248, 10.998], [1.642, 8.065, 18.923], [1.672, 4.288, 19.007], [8.613, 0.91, 22.644], [4.507, 9.659, 22.218], [7.17, 0.908, 21.118], [9.685, 4.42, 18.657], [0.298, 9.683, 18.576], [2.283, 6.445, 14.068], [0.665, 5.296, 13.149], [3.03, 2.659, 20.831], [3.034, 6.157, 20.829], [5.546, 2.749, 18.185], [5.803, 0.91, 22.591], [1.919, 0.908, 21.114], [2.601, 8.032, 16.788], [6.806, 6.191, 16.874], [8.282, 9.659, 20.836], [1.921, 7.908, 21.115], [6.427, 9.12, 16.75], [8.612, 7.906, 22.643], [0.554, 7.91, 22.588], [7.169, 4.408, 21.115], [7.053, 0.968, 18.73], [8.116, 8.008, 17.217], [0.245, 2.681, 18.592], [10.19, 9.481, 15.011], [7.848, 2.808, 14.439], [9.8, 7.126, 11.969], [0.774, 3.399, 14.683], [4.373, 2.621, 14.203], [1.773, 6.162, 17.251], [1.241, 9.699, 16.785], [2.591, 4.777, 15.209], [9.525, 6.317, 15.164], [6.157, 7.389, 14.826], [2.525, 10.414, 13.67], [9.343, 6.276, 17.082], [1.189, 10.348, 10.678], [1.144, 7.643, 15.068], [4.0, 2.714, 16.732]]}, "structure_after_r2SCAN": {"cell_angstrom": [10.5, 10.5, 28.0], "elements": "Si O Si O O Si Si O Si O O O O Si O Si O O O O Si O Si O O Si Si Si O O O O Si O O Si O O O Si O O O Si O Si O O O O O O O Si Si O O O O O O O Si Si Si O Si O O Si O O O Hf O O O Hf Hf O Hf O O O O O O O O O O Hf O O O Hf O O O Hf O O O O O Hf O O O Hf O Hf O Hf Hf O Hf O O O O O Hf Hf O Hf Hf O O O Hf O Hf Hf O O Hf O O O Hf O Hf Hf Ca Ca O Ca Ca O O O Li Ca Li O Ca O O", "tags": "000011000110111111111010000111101010110101001101010011001110000000001100122111212212122122211111112122112221221221221211122211112212211221222111111111111111111", "positions_angstrom": [[4.75, 7.036, 8.703], [2.42, 5.132, 5.957], [0.911, 1.338, 6.222], [9.968, 1.146, 5.453], [10.045, 1.86, 14.153], [7.475, 5.809, 9.361], [4.015, 5.354, 6.335], [6.361, 6.863, 8.913], [9.177, 10.267, 5.886], [10.359, 8.546, 9.82], [5.072, 1.15, 12.324], [8.077, 5.046, 8.055], [0.484, 2.368, 11.666], [4.178, 0.724, 11.119], [6.983, 4.879, 10.572], [10.103, 1.366, 12.658], [2.397, 4.012, 10.531], [8.53, 1.273, 12.089], [4.607, 0.789, 9.543], [2.24, 8.637, 9.569], [1.399, 4.732, 9.498], [4.184, 5.686, 7.943], [3.192, 8.203, 10.875], [8.884, 2.545, 8.168], [4.571, 6.675, 5.546], [6.017, 2.934, 6.31], [1.333, 4.062, 6.55], [8.235, 0.412, 10.758], [2.505, 7.458, 12.066], [6.864, 6.627, 12.666], [3.655, 9.671, 11.388], [9.097, 10.41, 7.526], [10.193, 5.54, 11.987], [2.568, 8.235, 5.566], [2.742, 1.505, 10.976], [8.727, 3.839, 7.194], [0.251, 10.4, 12.565], [7.111, 1.006, 9.778], [7.56, 3.459, 6.105], [9.13, 7.976, 10.766], [10.188, 4.301, 6.557], [6.445, 3.989, 13.103], [1.618, 2.688, 5.716], [0.97, 7.788, 8.918], [1.492, 6.277, 8.987], [9.069, 1.278, 17.784], [4.386, 8.223, 7.642], [8.916, 8.335, 15.042], [6.209, 0.022, 7.561], [9.668, 0.679, 9.923], [0.701, 8.116, 7.384], [10.209, 9.089, 5.365], [10.562, 4.909, 10.456], [2.067, 2.857, 11.632], [6.171, 10.5, 5.931], [0.667, 1.459, 7.821], [8.617, 6.848, 9.778], [2.607, 3.157, 13.043], [4.287, 7.265, 10.204], [5.818, 1.536, 5.47], [7.659, 10.104, 5.356], [1.819, 3.884, 8.072], [4.148, 8.184, 6.02], [5.887, 1.155, 8.671], [1.2, 8.951, 6.08], [4.926, 4.071, 5.917], [9.696, 1.158, 8.412], [5.078, 9.391, 5.43], [8.821, 4.775, 12.401], [7.17, 5.129, 12.233], [1.77, 10.483, 6.091], [5.759, 2.565, 7.88], [4.312, 9.946, 16.814], [5.079, 2.992, 21.98], [1.079, 9.996, 20.391], [4.944, 4.903, 18.091], [9.494, 4.639, 15.17], [5.87, 9.793, 18.103], [7.745, 8.242, 20.877], [3.548, 1.16, 14.89], [5.082, 6.491, 21.979], [3.936, 1.243, 22.402], [10.21, 1.224, 18.956], [6.378, 8.241, 22.349], [4.822, 7.866, 17.91], [1.081, 6.494, 20.391], [6.329, 9.995, 20.393], [9.508, 10.41, 16.979], [1.126, 4.742, 22.346], [8.855, 2.992, 20.588], [8.857, 6.493, 20.586], [3.272, 4.615, 16.953], [7.367, 8.236, 18.769], [7.198, 3.44, 16.426], [4.057, 7.772, 14.843], [6.186, 6.476, 18.33], [9.594, 2.65, 17.081], [1.932, 3.036, 16.665], [9.185, 4.742, 22.399], [0.789, 6.585, 18.303], [6.326, 2.994, 20.393], [3.937, 8.243, 22.401], [2.225, 1.246, 18.651], [10.161, 8.377, 18.485], [1.076, 2.991, 20.388], [10.331, 2.991, 21.976], [3.935, 4.743, 22.404], [5.118, 1.263, 18.212], [6.377, 4.741, 22.349], [10.333, 9.991, 21.98], [7.455, 4.723, 18.738], [10.33, 6.491, 21.976], [1.129, 1.243, 22.348], [8.762, 4.81, 16.972], [2.494, 4.743, 20.875], [3.607, 9.993, 20.589], [3.456, 1.269, 16.818], [6.329, 6.492, 20.392], [8.199, 9.3, 11.021], [2.19, 8.38, 18.669], [2.24, 4.592, 18.756], [9.187, 1.244, 22.404], [5.081, 9.993, 21.978], [7.744, 1.242, 20.878], [10.255, 4.744, 18.422], [0.828, 10.012, 18.352], [2.555, 6.688, 13.959], [0.877, 5.427, 13.067], [3.604, 2.993, 20.59], [3.608, 6.491, 20.589], [6.088, 3.076, 18.015], [6.377, 1.244, 22.35], [2.494, 1.242, 20.874], [3.112, 8.368, 16.615], [7.317, 6.516, 16.653], [8.856, 9.993, 20.595], [2.496, 8.242, 20.875], [6.937, 9.457, 16.528], [9.187, 8.24, 22.403], [1.128, 8.244, 22.347], [7.743, 4.742, 20.875], [7.621, 1.32, 18.499], [8.638, 8.332, 17.007], [0.803, 3.001, 18.37], [10.66, 9.769, 14.817], [8.119, 3.124, 14.36], [9.847, 7.174, 11.959], [0.99, 3.622, 14.624], [4.554, 2.95, 14.027], [2.331, 6.457, 16.99], [1.774, 10.006, 16.551], [3.099, 4.996, 14.931], [10.045, 6.73, 14.945], [6.676, 7.654, 14.648], [4.068, 10.5, 13.682], [9.866, 6.609, 16.872], [1.208, 10.403, 10.648], [1.369, 7.821, 14.915], [4.547, 3.028, 16.535]]}, "run_times": ["melt and quench of 2 cells with the learned potential PET-MAD, 64 runs (159 atoms): 1,928 to 5,851 s each on 4 vCPUs (AMD EPYC, Intel Xeon).", "r²SCAN relaxation, 124 runs (159 atoms): 124 to 1,254 s each on 16 vCPUs (AMD EPYC, Intel Xeon).", "HSE06 single point, 4 runs (159 atoms): 362 to 1,818 s each on 16 vCPUs (AMD EPYC, Intel Xeon)."]}